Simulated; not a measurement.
{"formula": "CdZn2S3", "space_group": "Cc", "property": "vacancy", "of": {"defect": "Cd vacancy", "charge": 0}, "method": {"name": "r²SCAN supercell, relaxed in a fixed cell", "program": "dft", "known_error": "In 25 pure metals the vacancy's energy was 0.3 eV from the measured one on average and up to 1.1 eV off, and five vacancies other than O's in compounds with a gap were 0.2 to 1.1 eV too low; no alloy or metallic compound was checked, and of magnetic compounds only two oxides, whose O vacancies were 0.3 and 0.9 eV too high."}, "notes": ["It is in a supercell of 60 atoms that repeats every 11.0 Å.", "In the compound the chemical potential of Cd is at most its element's, and wherever it is lower, the vacancy costs less by as much.", "Only the neutral defect was calculated, though in a crystal with a gap a charged one may cost less.", "The remaining notes are on the crystal's structure and ground state.", "The gap in r²SCAN is typically 20 to 30% too narrow, by our tests."], "caution": "Some of these results are doubtful; see the notes after them.", "values": {"formation_energy_with_its_atom_put_in_its_element_eV": 4.23, "element_as": "hcp Cd (space group P6_3/mmc)", "change_of_net_moment_muB": 0.0}, "structure": {"cell": {"a": 6.787, "b": 11.804, "c": 6.76, "beta": 109.08}, "sites": [["Cd", "4a", 0, 0.0869, 0], ["Zn", "4a", 0.0004, 0.417, 0.0028], ["Zn", "4a", 0.0017, 0.2547, 0.5038], ["S", "4a", 0.1053, 0.4185, 0.3696], ["S", "4a", 0.1357, 0.2625, 0.8717], ["S", "4a", 0.1386, 0.0947, 0.3946]], "relaxed_in": "r²SCAN", "starting_structure": "a calculated one from the Alexandria database"}, "ground_state": {"method": "r²SCAN", "program": "dft", "energy_above_hull_meV_per_atom": 10, "magnetic_order": "none"}, "notes_on_the_results": {"notes": ["With no atom moved, it would take 4.62 eV in a run without spin, and perhaps far less with spin.", "Relaxing moves the nearest atoms: 4 S by 0.09 to 0.70 Å inwards. That counts only the distance from the site, and the whole move is up to 1.14 Å. The distances that shorten by 0.4 Å or more, to under 3.6 Å, are 1 S–S from 4.05 to 2.13 Å, 1 Cd–Zn from 3.94 to 3.50 Å and 1 Zn–Zn from 3.93 to 3.51 Å. One further Zn atom moves by 0.6 Å.", "The crystal's gap in r²SCAN is 2.18 eV, and the vacancy leaves no level deep in it, and no free electrons or holes.", "A learned potential (PET-OMat) gave DFT its first guess, and found no other low minimum by pushing the atoms around this vacancy. Four further starting structures for DFT had a new bond between two of the vacancy's anions. One of those gave the lowest form. Also relaxed: the same site from a starting structure with bonded anions, 0.06 eV higher (its largest move is S's 1.35 Å and its shortest new contact is S–S at 2.13 Å); the same site from its first guess, 0.13 eV higher (its largest move is S's 0.19 Å); the same site from a starting structure with bonded anions, 0.20 eV higher (its largest move is S's 1.09 Å and its shortest new contact is S–S at 2.13 Å)."]}, "run_times": {"this_property": ["The learned potential PET-OMat, relaxations of a supercell with a vacancy (59 atoms, 1 defect position): 23 s on 16 vCPUs (Intel Xeon).", "r²SCAN relaxation in a fixed cell, 3 runs (6 k-points): from 22 s (59 atoms, 4 steps) to 64 s (59 atoms, spin-polarised, 3 steps) on 16 vCPUs (Intel Xeon), summing to 2.4 min.", "r²SCAN single point, 5 runs (59 atoms): from 23 s (18 k-points) to 1.9 min (18 k-points, spin-polarised) on 16 vCPUs, summing to 3.8 min.", "r²SCAN single point, 8 runs: from 13 s (12 atoms, 30 k-points) to 2.5 min (59 atoms, 6 k-points, spin-polarised) on 4 vCPUs, summing to 8.4 min.", "r²SCAN single point, 4 runs (59 atoms): from 35 s (6 k-points, spin-polarised) to 51 s (18 k-points) on 16 vCPUs (AMD EPYC), summing to 2.6 min.", "r²SCAN relaxation in a fixed cell, 2 runs (59 atoms, 6 k-points): 1.8 min (9 steps) and 2.2 min (8 steps) on 4 vCPUs.", "r²SCAN relaxation in a fixed cell (59 atoms, 6 k-points, 7 steps): 4 s on one H100 GPU.", "r²SCAN relaxation in a fixed cell (59 atoms, 6 k-points, 7 steps): 25 s on 16 vCPUs (AMD EPYC).", "Together these used 3.4 vCPU-hours and 4 s of an H100.", "Its runs, timed or not, include those on the perfect crystal, but not any shared ones behind its element's energy."]}}